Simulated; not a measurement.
{"formula": "Li3Mn2US6", "space_group": "C2/m", "property": "band gap", "method": {"name": "HSE06, without phonons or spin–orbit coupling", "program": "dft", "known_error": "We have no test on such magnets, and in our tests on four magnetic dioxides of actinides HSE06 missed the measured gap by 0.3 eV on average."}, "notes": ["Whether the gap is direct is judged in the zone of the magnetic cell, which is twice as large as the crystal's primitive cell and folds its bands.", "Spin–orbit coupling, which is left out, splits a partly filled f shell, and may change this gap markedly.", "The remaining notes are on the crystal's structure and ground state.", "A partly filled 5f shell has several states in r²SCAN, and a calculation can end in one that is up to 0.1 eV per atom above the lowest, with another gap and another ranking of the magnetic orders.", "The ground state's moments on uranium are the spins alone, without the orbital moments that spin–orbit coupling brings. The real moments on uranium, and their order, may be quite different, or they may vanish.", "r²SCAN puts the filled 5f levels of uranium too high and the empty ones too low, so the real gap may be much wider than r²SCAN's.", "r²SCAN can choose the wrong magnetic order, or give one to a crystal that really has none."], "caution": "The crystal's structure or ground state is in some doubt; see the notes after the results.", "structure": {"cell": {"a": 6.407, "b": 11.097, "c": 6.486, "beta": 109.18}, "sites": [["Li", "2a", 0, 0, 0], ["Li", "4g", 0, 0.3336, 0], ["Mn", "4h", 0, 0.1669, 0.5], ["U", "2d", 0, 0.5, 0.5], ["S", "4i", 0.2438, 0, 0.7417], ["S", "8j", 0.2489, 0.3317, 0.7431]], "relaxed_in": "r²SCAN", "starting_structure": "a calculated one from the Alexandria database"}, "values": {"band_gap_eV": 2.05, "gap_type": "indirect", "least_direct_gap_eV": 2.13, "band_gap_with_spin_orbit_eV": null}, "ground_state": {"method": "r²SCAN", "program": "dft", "energy_above_hull_meV_per_atom": 0, "band_gap_eV": 1.14, "band_gap_with_spin_orbit_eV": 0.99, "magnetic_order": "antiferromagnetic", "kind_of_order_is_decided_in_this_method": false}, "notes_on_the_results": {"notes": ["HSE06 with spin–orbit coupling isn't set up here for magnets. The change that the coupling makes in r²SCAN would leave a gap of 1.90 eV, but what it does to this partly filled shell there needn't hold in HSE06.", "The remaining notes are on the crystal's structure and ground state.", "The magnetic order is undecided, since the lowest states are too close to rank with confidence.", "The gap depends on the order: in r²SCAN and on the same k-points, another state, with a net moment of 1.0 μB per formula unit, has a gap that is 0.13 eV narrower."]}, "run_times": {"this_property": ["HSE06 single point with band energies (24 atoms, 24 k-points, bands at 4 k-points, spin-polarised): 10 min on 16 vCPUs (Intel Xeon).", "HSE06 single point with band energies (24 atoms, 24 k-points, bands at 4 k-points, spin-polarised): 6.5 min on 32 vCPUs (Intel Xeon).", "PBEsol+U single point, 2 runs (24 atoms, 9 k-points, spin-polarised): 20 to 36 s each on 4 vCPUs (Intel Xeon).", "PBEsol+U search for the lowest filling of the orbitals (24 atoms, 9 k-points, spin-polarised, light settings): 63 s on 4 vCPUs (Intel Xeon).", "Together these used 6.3 vCPU-hours."]}}